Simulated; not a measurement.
{"formula": "TaMnRuSn", "space_group": "F-43m", "property": "electronic permittivity and Born charges", "method": {"name": "HSE06 perturbation theory, with the ions held, on the structure from r²SCAN", "program": "dft", "known_error": "In our tests of HSE06 on 19 crystals without moments, the electronic permittivity was typically 2% from the measured one, and at worst 35% too low."}, "notes": ["The indices and the reflectance, at normal incidence, hold well below the gap and above the vibrations, and the polarisability is by Clausius and Mossotti's relation.", "The structure's stability wasn't tested in HSE06.", "The values leave out spin–orbit coupling.", "The remaining notes are on the crystal's structure and ground state.", "In an intermetallic compound, boride, carbide or silicide of a transition metal, the gap in r²SCAN can be too wide as well as too narrow."], "caution": "Some of these results are doubtful; see the notes after them.", "values": {"electronic_permittivity": 19.5, "refractive_index": 4.42, "principal_refractive_indices": [4.417, 4.417, 4.417], "birefringence": 0.0, "reflectance_below_the_gap": 0.398, "electronic_polarisability_Å3_per_formula_unit": 12.5, "electronic_permittivity_tensor": [[19.5, 0, 0], [0, 19.5, 0], [0, 0, 19.5]], "born_charges_e": [{"site": "Ta", "mean": 6.94}, {"site": "Mn", "mean": -4.33}, {"site": "Ru", "mean": -6.67}, {"site": "Sn", "mean": 4.06}]}, "structure": {"cell": {"a": 6.237}, "sites": [["Ta", "4a", 0, 0, 0], ["Mn", "4c", 0.25, 0.25, 0.25], ["Ru", "4d", 0.75, 0.75, 0.75], ["Sn", "4b", 0.5, 0.5, 0.5]], "relaxed_in": "r²SCAN", "starting_structure": "a calculated one from the Open Quantum Materials Database"}, "ground_state": {"method": "r²SCAN", "program": "dft", "energy_above_hull_meV_per_atom": 93, "magnetic_order": "none"}, "notes_on_the_results": {"notes": ["Where the gap without exact exchange is narrow or closed, as it is here, HSE06's electronic permittivity can be far off."]}, "run_times": {"this_property": ["HSE06 single point (4 atoms, 5×5×5 k-mesh): 7 s on 16 vCPUs (AMD EPYC).", "HSE06 DFPT permittivity and Born charges with their ground state (4 atoms, 5×5×5 k-mesh, further k-points of its own for the field's response): 23 s on 16 vCPUs (AMD EPYC).", "Together these used 8.0 vCPU-minutes."]}}